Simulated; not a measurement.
{"formula": "Ag2Hg2I3", "space_group": "C2/m", "property": "optical response and colour of a metal", "method": {"name": "r²SCAN+rVV10", "program": "dft", "known_error": "In our tests on 21 metals, its reflectance near 633 nm missed the measured one by 4 percentage points in the median, but by 19 to 28 in copper, TiN and AuAl₂, and in an earlier test by 38 in VN."}, "notes": ["The spectrum is that of independent particles, without local fields or spin–orbit coupling. The free electrons' damping isn't calculated, but taken as 0.1 eV. The transitions between bands are smeared by 0.1 eV, and their lifetimes, which would smooth peaks and dips, are left out.", "A reflectance is a flat surface's at normal incidence, and the colour is that of its mirror reflection in daylight. They and ε are means over polarisations. The film is free-standing and has that mean ε, and the sunlight is AM1.5G. The sphere is far smaller than the wavelength, and a value for a range is a mean over photon energy. The dip is the lowest clear local minimum from 390 to 750 nm, and its place is only rough.", "r²SCAN+rVV10 puts the filled d bands of Ag too high, so any transitions from them begin too low, in a true metal by some tenths of an eV.", "The lowest plasmon is taken as the first energy at which ε₁ rises through zero with an ε₂ under 2, or under 5 if that zero is sharp. The strongest peak of energy loss can lie far higher."], "structure": {"cell": {"a": 13.629, "b": 4.556, "c": 10.116, "beta": 128.34}, "sites": [["Ag", "4i", 0.1713, 0, 0.9266], ["Hg", "4i", 0.21, 0, 0.3962], ["I", "2a", 0, 0, 0], ["I", "4i", 0.3929, 0, 0.2752]], "relaxed_in": "r²SCAN+rVV10", "starting_structure": "a calculated one from the Alexandria database"}, "values": {"unscreened_plasma_energy_of_free_electrons_eV": 2.27, "least_unscreened_plasma_energy_over_polarisations_eV": 0.74, "polarisation_of_plasmon_and_onset": "in the direction in which the crystal conducts best", "lowest_plasmon_eV": 1.3, "interband_onset_eV": 2.43, "width_of_clear_window_above_plasmon_eV": 1.13, "reflectance_percent": {"450 nm": 24, "550 nm": 19, "633 nm": 18, "650 nm": 18}, "permittivity_at_633_nm": {"ε1": 4.7, "ε2": 2.7}, "dip_in_reflectance": {"wavelength_nm": 390, "reflectance_percent": 20}, "interband_ε2": {"0.5 eV": 0.06, "0.75 eV": 0.3, "1 eV": 2.2, "1.25 eV": 2.7, "1.5 eV": 1.6, "2 eV": 2.4, "3 eV": 3.3, "5 eV": 4.8}, "colour_CIELAB": {"L*": 50, "a*": 0, "b*": -8, "C*": 8}, "sunlight_absorbed_by_an_opaque_piece_percent": 75, "daylight_through_a_10_nm_film_percent": 76, "width_of_hyperbolic_range_eV": 0.89, "absorption_of_a_small_sphere_in_water_um2_per_um3": {"400 to 700 nm": 7.5, "700 to 1350 nm": 9.4}, "mean_interband_ε2_from_800_to_2500_nm": 1.5}, "ground_state": {"method": "r²SCAN+rVV10", "program": "dft", "energy_above_hull_meV_per_atom": 106, "magnetic_order": "none"}, "notes_on_the_results": {"notes": ["The free electrons' plasma energy is 2.27 eV (3.0 along b, 2.4 nearly perpendicular to the ab plane and 0.7 at 4° from a). The plasmon is given for light polarised in the direction in which the crystal conducts best. With the transitions between bands, the lowest plasmon lies at 1.30 eV, where that polarisation's ε₁ rises through zero and ε₂, with the free electrons' part, is 0.68.", "Up to 8 eV, the mean ε₂ of the transitions between bands has 5 peaks, of which the lowest in energy and the most prominent are 2.9 at 1.2 eV, 2.7 at 1.9 eV, 4.1 at 2.8 eV and 6.3 at 5.8 eV. For light polarised in the direction in which the crystal conducts best, the ε₂ of the transitions between bands first reaches 1 at 2.43 eV. It stays under 1 from the plasmon up to 2.43 eV, which is a clear window of 1.13 eV.", "At 633 nm, by axis, ε is 3.6 + 0.42i along b, 5.1 + 6.5i nearly perpendicular to the ab plane and 5.3 + 1.1i at 4° from a. Depending on the polarisation, the reflectance runs from 10 to 29%, a contrast of 19 points.", "Between 0.5 and 5 eV, a small sphere of it in water absorbs with its most prominent peak at 1.02 eV, where its cross-section for each volume is 32 μm² per μm³ and ε is −3.4 + 1.2i for the polarisation that absorbs most. The sphere's plasmon needs ε₁ near −3.5 and a small ε₂.", "From 0.32 eV to 1.21 eV the crystal is hyperbolic: ε₁ is negative for one polarisation and positive for another, and in both larger in size than ε₂. The loss matters least at 0.67 eV, where ε is −15 + 3.3i along b and 6.3 + 0.32i at 10° from a. Its lower end is set by the positive ε₁, and just beyond it ε is 1.6 + 1.7i at 5° from a. Its upper end is set by the negative ε₁, and just beyond it ε is −0.76 + 0.77i along b."]}, "run_times": {"this_property": ["r²SCAN+rVV10 single point with independent-particle optics (7 atoms, 288 k-points, 131 bands, k·p interpolation between the k-points): 35 s on 16 vCPUs (AMD EPYC)."]}}